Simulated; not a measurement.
{"case": "Co in place of Ti at the interface of C49-TiSi₂(131) on Si(111)", "method": "The results below are calculated by density functional theory, and not measured. Each follows the name of its functional. The learned potential PET-MAD relaxed 247 starting structures. From its lowest and undistorted sites, r²SCAN in our DFT code (PAW, 500 eV, Gaussian smearing of 0.1 eV) relaxed 21 to 0.02 eV/Å on a shifted 3×2 k-mesh, and gave the listed sites' values on 6×4. The slab has a dipole correction. Its two ends are held, at the distance that PET-MAD's relaxation or else the clean cell gave, unless r²SCAN's stress across it was over 0.3 GPa and so reset that. HSE06, also in our DFT code, ran on the whole cell at r²SCAN's structures. Its value is its difference from r²SCAN on 4×3, added to r²SCAN's. Taking that on 3×2 instead moves the energies and shifts that are given by up to 0.02 eV. For 4 of HSE06's sites our DFT code warned that a state with a gap or unpaired electrons might lie lower, which wasn't pursued. Band edges are the bulk crystal's in the same functional, placed in the cell by the potential at its atoms. For the lower density, only each region's lowest site, and any undistorted rival of a distorted one, were relaxed again by r²SCAN in a wider cell, with spin where they had it and values on 3×3. The meshes leave a change of under about 0.03 eV between the densities unresolved. A site has spin only where a moment is given. Nothing has spin–orbit coupling.", "check_against_measurements": "This method failed its check against measurements: r²SCAN missed 14 segregation and partition energies at silicides and germanides by 0.46 eV (root mean square), against 0.28 eV for guessing zero, though nearly all of those rest on one study each and about half weren't at equilibrium. Its shifts at the lowest site missed 22 measured changes in the effective barrier, mostly at unknown densities of dopant, by 0.26 eV, against 0.29 eV for guessing no change, and had the right sign for only 11 of the 15 that were 0.1 eV or more. No measurement tested the segregation energy from the semiconductor's interior, which site is lowest, the barriers themselves, or any value in HSE06 or at the lower density.", "numerical_checks": "In 24 cases at contacts, r²SCAN single points in VASP came within 0.08 eV of our DFT code's for one segregation energy each and any shift, and a finer k-mesh moved those by up to 0.04 eV. A longer search found no lower site for that energy but for a form of Se in Si that only a dense sheet can take. A slab thinner by a fifth moved four dopants' energies at one contact by up to 0.07 eV from the semiconductor's interior and 0.13 eV from the metal's.", "limits": "This is one ordered interface at 0 K, with one dopant atom in each cell. It has no steps, dislocations, vacancies, clusters or second phases, which can dominate a real sample, and nothing tests whether so much of the dopant would dissolve.", "interface": "Calculated figures here are r²SCAN's, unless another method is named. C49-TiSi₂ (space group Cmcm, with a = 3.53, b = 13.52 and c = 3.57 Å before straining) is laid with its (131) face on Si(111), and its [1 −1 2] direction along the semiconductor's [1 0 −1]. The semiconductor has r²SCAN's own lattice, and the contact is strained to fit it, by −1.8% along that direction and +1.1% across it, with a shear strain of 1.5%. This orientation was picked because it fits a small cell, and needn't be the one in which a real film grows. The Si ends in a plane of 6 Si. The next plane has 8 Si and 4 Ti, and the one over it 8 Si and 4 Ti. The bonds from the semiconductor to the contact, up to 1.2 times the sum of the covalent radii, are 4 Si–Ti of 2.55 to 3.00 Å and 4 Si–Si of 2.40 to 2.53 Å. The slab has 29 Å of the semiconductor under 16 Å of the contact. The contact's far face is held on the strained crystal's sites, and is bare. Hydrogen closes every bond of the semiconductor's far face. The learned potential PET-MAD searched over where each crystal ends and how the two lie, with single atoms of Ti and Si added or removed, and r²SCAN relaxed 10 of its lowest structures. The lowest of those was taken. Short anneals with that potential then found no lower arrangement of the same atoms. The search may have missed a lower structure, and kept only abrupt ones, so any mixing or further reaction of the two crystals is left out. The structure wasn't compared with a measured one.", "definitions": "The segregation energy is that of the cell with Co on the lowest site found at the interface, less that with it on the lowest found in one side's interior, both in place of Ti. It is negative where the dopant prefers the interface, which reaches from about 3.2 Å under the boundary to 4.5 Å over it. The boundary is the height at which Si, below, meets C49-TiSi₂. The energies in sites count from that lowest site at the interface. Every cell is neutral and has one dopant, so in an interior too the dopants form a sheet. Its carriers can pass to the other side, 1 to 2 nm away, so that reference isn't a bulk crystal's at a set Fermi level. The shift is the doped cell's barrier for electrons less the clean cell's, from the electrostatic potential at the deep atoms of each side, so that it includes any band bending in the first 1 to 2 nm. The barrier for holes changes by as much the other way. A barrier lies between the Fermi level and a band edge of bulk Si, and is negative where the Fermi level is in that band. Co was also tried in place of Si or as an interstitial, with DFT only where the potential put that near the lowest. Sites that replace different atoms are compared at the chemical potentials that the crystals Si and TiSi₂ set.", "warnings": ["Some of these results are doubtful; see the notes after them."], "dopant_density_in_1e14_per_cm2": 1.3, "segregation_energy_eV": {"from the interior of C49-TiSi₂": {"r2SCAN": -1.47, "HSE06": -1.45}}, "electron_barrier_shift_eV": {"r2SCAN": -0.11, "HSE06": -0.15}, "lowest_site_at_the_interface": {"relaxed_in": "r2SCAN", "place": "the first atomic layer of C49-TiSi₂", "sort": "in place of Ti", "height_over_the_boundary_A": 1.4, "neighbours": "7 Si at 2.28 to 2.62 Å and 2 Ti at 3.19 to 3.21 Å", "replaces_atom": 146}, "barriers_eV": {"r2SCAN": {"clean": {"for electrons": 0.68, "for holes": 0.1}, "doped": {"for electrons": 0.57, "for holes": 0.21}}, "HSE06": {"clean": {"for electrons": 0.89, "for holes": 0.26}, "doped": {"for electrons": 0.74, "for holes": 0.41}}}, "at_a_lower_density_in_r2SCAN": {"dopant_density_in_1e14_per_cm2": 0.65, "segregation_energy_eV": {"from the interior of C49-TiSi₂": -1.52}, "electron_barrier_shift_eV": -0.04, "neighbours_at_the_interface": "7 Si at 2.27 to 2.63 Å and 2 Ti at 3.19 to 3.24 Å"}, "over_all_sorts_of_site_in_r2SCAN": {"lowest_sort": {"at the interface": "as an interstitial", "inside C49-TiSi₂": "as an interstitial"}, "segregation_energy_eV": {"from the interior of C49-TiSi₂": -0.7}, "electron_barrier_shift_eV": -0.01}, "sites": [{"relaxed_in": "r2SCAN", "place": "the interior of Si", "sort": "in place of Si", "height_over_the_boundary_A": -14.5, "neighbours": "4 Si at 2.23 to 2.24 Å", "replaces_atom": 61, "counts_as_the_interface": false, "energy_eV": {"r2SCAN": 2.39}, "raises_the_upper_ends_levels_against_the_lowers_by_eV": {"r2SCAN": 0.21}}, {"relaxed_in": "r2SCAN", "place": "the interior of Si", "sort": "as an interstitial", "height_over_the_boundary_A": -13.8, "neighbours": "6 Si at 2.27 to 2.40 Å", "counts_as_the_interface": false, "energy_eV": {"r2SCAN": null}}, {"relaxed_in": "r2SCAN", "place": "the interface", "sort": "as an interstitial", "height_over_the_boundary_A": 0.1, "neighbours": "7 Si at 2.21 to 2.70 Å and 3 Ti at 2.95 to 3.18 Å", "counts_as_the_interface": true, "energy_eV": {"r2SCAN": -0.61}, "electron_barrier_shift_eV": {"r2SCAN": -0.13}}, {"relaxed_in": "r2SCAN", "place": "the first atomic layer of C49-TiSi₂", "sort": "in place of Ti", "height_over_the_boundary_A": 1.4, "neighbours": "7 Si at 2.28 to 2.62 Å and 2 Ti at 3.19 to 3.21 Å", "replaces_atom": 146, "counts_as_the_interface": true, "energy_eV": {"r2SCAN": 0.0, "HSE06": 0.0}, "electron_barrier_shift_eV": {"r2SCAN": -0.11, "HSE06": -0.15}}, {"relaxed_in": "r2SCAN", "place": "the first atomic layer of C49-TiSi₂", "sort": "in place of Ti", "height_over_the_boundary_A": 1.4, "neighbours": "9 Si at 2.33 to 3.04 Å and 1 Ti at 3.32 Å", "replaces_atom": 145, "moved_off_that_site_A": 0.4, "counts_as_the_interface": true, "energy_eV": {"r2SCAN": 0.6}, "electron_barrier_shift_eV": {"r2SCAN": -0.08}}, {"relaxed_in": "r2SCAN", "place": "the first atomic layer of C49-TiSi₂", "sort": "in place of Ti", "height_over_the_boundary_A": 1.6, "neighbours": "7 Si at 2.17 to 2.71 Å and 2 Ti at 2.95 to 3.23 Å", "replaces_atom": 128, "moved_off_that_site_A": 0.5, "counts_as_the_interface": true, "energy_eV": {"r2SCAN": 0.34}, "electron_barrier_shift_eV": {"r2SCAN": 0.04}}, {"relaxed_in": "r2SCAN", "place": "the first atomic layer of C49-TiSi₂", "sort": "in place of Ti", "height_over_the_boundary_A": 1.8, "neighbours": "8 Si at 2.26 to 2.80 Å and 1 Ti at 3.21 Å", "replaces_atom": 127, "moved_off_that_site_A": 0.4, "counts_as_the_interface": true, "energy_eV": {"r2SCAN": 0.07, "HSE06": 0.12}, "electron_barrier_shift_eV": {"r2SCAN": 0.0, "HSE06": 0.02}}, {"relaxed_in": "r2SCAN", "place": "the interface", "sort": "as an interstitial", "height_over_the_boundary_A": 1.9, "neighbours": "5 Si at 2.16 to 2.20 Å and 4 Ti at 2.73 to 2.83 Å", "counts_as_the_interface": true, "energy_eV": {"r2SCAN": -0.63, "HSE06": -0.62}, "electron_barrier_shift_eV": {"r2SCAN": -0.01, "HSE06": -0.01}}, {"relaxed_in": "r2SCAN", "place": "the interior of C49-TiSi₂", "sort": "as an interstitial", "height_over_the_boundary_A": 6.4, "neighbours": "5 Si at 2.11 to 2.15 Å and 5 Ti at 2.69 to 2.90 Å", "counts_as_the_interface": false, "energy_eV": {"r2SCAN": 0.08}}, {"relaxed_in": "r2SCAN", "place": "the interior of C49-TiSi₂", "sort": "as an interstitial", "height_over_the_boundary_A": 7.1, "neighbours": "5 Si at 2.10 to 2.15 Å and 5 Ti at 2.69 to 2.89 Å", "counts_as_the_interface": false, "energy_eV": {"r2SCAN": 0.07}}, {"relaxed_in": "r2SCAN", "place": "the interior of C49-TiSi₂", "sort": "in place of Ti", "height_over_the_boundary_A": 7.5, "neighbours": "9 Si at 2.24 to 3.19 Å and 2 Ti at 3.18 to 3.26 Å", "replaces_atom": 164, "moved_off_that_site_A": 0.6, "counts_as_the_interface": false, "energy_eV": {"r2SCAN": 1.47}}, {"relaxed_in": "r2SCAN", "place": "the interior of C49-TiSi₂", "sort": "in place of Ti", "height_over_the_boundary_A": 8.1, "neighbours": "8 Si at 2.22 to 2.74 Å and 2 Ti at 3.19 to 3.23 Å", "replaces_atom": 193, "moved_off_that_site_A": 0.7, "counts_as_the_interface": false, "energy_eV": {"r2SCAN": 1.47, "HSE06": 1.45}}], "change_in_an_electrons_potential_energy": {"about": "In r²SCAN, with the dopant on that lowest site: the median over the other atoms in slices of 4 Å, against the deep atoms of Si.", "height_over_the_boundary_A": [-30, -26, -21, -17, -14, -10, -6, -2, 2, 7, 10, 13, 17], "eV": [0.0, 0.0, 0.0, 0.0, 0.0, 0.0, -0.01, 0.02, 0.0, 0.08, 0.11, 0.11, 0.12]}, "why_null": ["For an energy in sites: the dopant has a large moment, whose energy couldn't be told from that of the metal's turning magnetic."], "structures": {"about": "Cartesian positions in Å, both relaxed in r²SCAN. The doped one has the lowest site at the interface, and began from PET-MAD's relaxed structure. Atoms count from 1.", "cell": [[-7.6993, 0.0, 0.0], [1.9248, -10.0016, 0.0], [0.0, 0.0, 61.5552]], "boundary_z": 38.29, "held_atoms": [1, 2, 8, 9, 15, 16, 22, 23, 29, 30, 36, 37, 43, 44, 45, 46, 47, 48, 187, 188, 189, 190, 191, 192, 217, 218, 219, 220, 221, 222], "clean": ["Si -0.001 -6.665 7.995", "Si -5.775 -5.553 8.755", "Si -5.774 -5.554 11.109", "Si -3.849 -4.443 11.895", "Si -3.848 -4.443 14.252", "Si -1.923 -3.332 15.037", "Si -1.922 -3.332 17.394", "Si -1.926 -3.331 7.995", "Si -0.001 -2.219 8.755", "Si 0.000 -2.220 11.109", "Si -5.774 -1.109 11.895", "Si -5.773 -1.109 14.251", "Si -1.923 -10.000 15.037", "Si -1.922 -10.000 17.394", "Si -3.851 -6.665 7.995", "Si -1.926 -5.553 8.755", "Si -1.924 -5.554 11.109", "Si 0.000 -4.443 11.895", "Si 0.002 -4.443 14.251", "Si -5.773 -3.332 15.037", "Si -5.772 -3.332 17.393", "Si -5.775 -3.331 7.995", "Si -3.851 -2.219 8.755", "Si -3.849 -2.220 11.109", "Si -1.924 -1.109 11.896", "Si -1.923 -1.109 14.252", "Si 1.927 -10.000 15.038", "Si 1.928 -10.000 17.395", "Si 1.924 -9.998 7.995", "Si -3.851 -8.887 8.755", "Si -3.849 -8.888 11.109", "Si -1.924 -7.777 11.895", "Si -1.923 -7.777 14.251", "Si 0.002 -6.666 15.036", "Si 0.003 -6.666 17.393", "Si -1.926 -9.999 7.995", "Si -0.001 -8.887 8.755", "Si 0.000 -8.888 11.109", "Si -5.774 -7.777 11.895", "Si -5.773 -7.777 14.251", "Si -3.848 -6.666 15.037", "Si -3.846 -6.667 17.394", "H -0.001 -6.665 6.500", "H -1.926 -3.330 6.500", "H -3.851 -6.664 6.500", "H -5.775 -3.331 6.500", "H 1.924 -9.999 6.500", "H -1.926 -9.999 6.500", "Si 0.003 -2.222 18.180", "Si 0.004 -2.222 20.537", "Si -5.770 -1.111 21.324", "Si -5.769 -1.111 23.682", "Si -1.919 -10.001 24.466", "Si -1.918 -10.001 26.824", "Si 0.006 -8.893 27.618", "Si 0.006 -8.895 29.979", "Si -5.766 -7.783 30.764", "Si 0.003 -8.889 18.179", "Si 0.004 -8.889 20.536", "Si -5.770 -7.778 21.322", "Si -5.769 -7.778 23.679", "Si -3.845 -6.667 24.466", "Si -3.845 -6.666 26.824", "Si -1.918 -5.554 27.604", "Si -1.917 -5.554 29.959", "Si 0.003 -4.439 30.752", "Si -3.847 -2.221 18.179", "Si -3.846 -2.222 20.535", "Si -1.921 -1.110 21.320", "Si -1.921 -1.111 23.676", "Si 1.928 -10.001 24.462", "Si 0.002 0.000 26.818", "Si -3.848 -8.892 27.601", "Si -3.850 -8.894 29.955", "Si -1.931 -7.778 30.735", "Si -3.846 -8.889 18.181", "Si -3.845 -8.889 20.538", "Si -1.920 -7.778 21.325", "Si -1.919 -7.777 23.683", "Si 0.008 -6.668 24.471", "Si 0.010 -6.669 26.831", "Si -5.766 -5.555 27.622", "Si -5.763 -5.555 29.986", "Si -3.830 -4.438 30.761", "Si -5.772 -5.556 18.177", "Si -5.770 -5.556 20.534", "Si -3.846 -4.445 21.318", "Si -3.845 -4.446 23.674", "Si -1.920 -3.335 24.456", "Si -1.918 -3.336 26.809", "Si 0.006 -2.226 27.592", "Si 0.007 -2.228 29.944", "Si -5.767 -1.122 30.720", "Si -1.921 -5.556 18.179", "Si -1.920 -5.556 20.536", "Si 0.005 -4.446 21.322", "Si 0.007 -4.447 23.679", "Si -5.767 -3.336 24.465", "Si -5.764 -3.336 26.822", "Si -3.837 -2.224 27.603", "Si -3.831 -2.224 29.959", "Si -1.905 -1.123 30.758", "Si -5.770 -7.788 33.127", "Si -3.854 -6.652 33.906", "Si -3.903 -6.689 36.279", "Si -1.950 -5.575 37.093", "Si 0.007 -4.444 33.115", "Si -5.755 -3.335 33.877", "Si -5.786 -3.346 36.238", "Si -3.890 -2.171 37.053", "Si -1.944 -7.780 33.085", "Si -0.020 -6.675 33.853", "Si -0.060 -6.722 36.193", "Si -5.875 -5.585 37.029", "Si -3.820 -4.435 33.125", "Si -1.897 -3.330 33.957", "Si -1.914 -3.309 36.369", "Si 0.056 -2.227 37.164", "Si -5.761 -1.123 33.068", "Si -3.840 -0.012 33.831", "Si -1.936 -9.962 36.165", "Si 0.005 -8.922 37.032", "Si -1.889 -1.117 33.121", "Si -7.656 -0.017 33.910", "Si -5.737 -10.000 36.276", "Si -3.818 -8.893 37.139", "Ti -4.142 -3.458 39.735", "Ti -1.058 -4.261 39.444", "Si -1.122 -6.907 39.541", "Si -4.159 -0.917 39.177", "Si -7.187 -0.156 39.555", "Si -5.681 -7.701 39.475", "Ti -3.443 -0.877 41.830", "Ti -0.305 -1.618 41.628", "Si -0.267 -4.184 41.858", "Si -1.468 -8.237 41.564", "Si -4.550 -7.464 41.687", "Si -5.000 -4.961 41.648", "Ti -0.816 -8.171 44.042", "Ti -5.354 -8.921 43.821", "Si -7.282 -1.511 44.077", "Si -0.793 -5.581 43.731", "Si -3.837 -4.792 43.884", "Si -4.284 -2.286 43.886", "Ti -3.200 -8.528 39.697", "Ti -0.054 -9.269 39.560", "Si -1.963 -1.842 39.566", "Si -3.261 -5.883 39.238", "Si -6.224 -5.092 39.356", "Si -6.692 -2.617 39.425", "Ti -2.472 -5.838 41.818", "Ti 0.650 -6.588 41.524", "Si 0.732 -9.174 41.886", "Si -2.423 -3.238 41.534", "Si -5.503 -2.484 41.699", "Si -4.032 -9.973 41.696", "Ti -1.771 -3.172 44.031", "Ti -6.324 -3.931 43.807", "Si -6.328 -6.514 44.047", "Si -1.753 -0.569 43.748", "Si -2.860 -9.793 43.906", "Si -3.324 -7.278 43.886", "Ti -0.106 -5.492 46.222", "Ti -4.654 -6.237 45.981", "Si -4.651 -8.826 46.272", "Si -0.095 -2.902 45.944", "Si -3.111 -2.116 46.107", "Si -1.643 -9.608 46.103", "Ti -7.094 -2.808 48.412", "Ti -3.942 -3.558 48.177", "Si -3.953 -6.146 48.459", "Si -7.087 -0.218 48.140", "Si -0.476 -9.437 48.313", "Si -0.933 -6.926 48.299", "Ti -6.388 -0.124 50.606", "Ti -3.233 -0.875 50.372", "Si -3.256 -3.481 50.661", "Si -4.458 -7.541 50.327", "Si 0.238 -6.755 50.512", "Si -0.220 -4.249 50.505", "Ti -3.743 -7.435 52.744", "Ti -0.620 -8.188 52.558", "Si -2.566 -0.768 52.875", "Si -3.807 -4.862 52.582", "Si -6.751 -4.078 52.733", "Si -7.208 -1.564 52.727", "Ti -3.010 -4.772 55.021", "Ti 0.145 -5.531 54.774", "Si 0.137 -8.117 55.055", "Si -3.002 -2.185 54.740", "Si -6.012 -1.404 54.901", "Si -4.552 -8.899 54.894", "Ti -1.063 -0.485 46.234", "Ti -5.611 -1.239 45.992", "Si -5.621 -3.829 46.265", "Si 0.877 -7.897 45.940", "Si -2.152 -7.116 46.106", "Si -2.609 -4.609 46.092", "Ti -6.131 -7.806 48.413", "Ti -2.978 -8.558 48.180", "Si -4.915 -1.146 48.461", "Si -6.128 -5.220 48.137", "Si -1.442 -4.439 48.309", "Si -1.895 -1.930 48.301", "Ti -5.425 -5.124 50.606", "Ti -2.271 -5.876 50.370", "Si -2.294 -8.483 50.660", "Si -5.421 -2.540 50.328", "Si -0.726 -1.754 50.511", "Si 0.745 -9.249 50.508", "Ti -4.705 -2.434 52.746", "Ti -1.583 -3.188 52.560", "Si -1.603 -5.770 52.873", "Si -2.844 -9.862 52.582", "Si -5.788 -9.079 52.732", "Si -6.245 -6.565 52.726", "Ti -2.047 -9.773 55.021", "Ti -0.817 -0.530 54.774", "Si -0.825 -3.116 55.055", "Si -2.040 -7.186 54.740", "Si -5.050 -6.405 54.901", "Si -5.515 -3.898 54.894"], "doped": ["Si -0.001 -6.665 8.078", "Si -5.775 -5.553 8.838", "Si -5.770 -5.555 11.192", "Si -3.845 -4.444 11.978", "Si -3.841 -4.446 14.334", "Si -1.916 -3.335 15.120", "Si -1.912 -3.337 17.477", "Si -1.926 -3.331 8.078", "Si -0.001 -2.219 8.838", "Si 0.004 -2.221 11.192", "Si -5.770 -1.110 11.978", "Si -5.766 -1.112 14.334", "Si -1.916 -10.003 15.120", "Si -1.912 -10.005 17.476", "Si -3.851 -6.665 8.078", "Si -1.926 -5.553 8.838", "Si -1.921 -5.555 11.192", "Si 0.005 -4.444 11.978", "Si 0.009 -4.446 14.334", "Si -5.765 -3.335 15.120", "Si -5.761 -3.337 17.476", "Si -5.775 -3.331 8.078", "Si -3.851 -2.219 8.838", "Si -3.846 -2.221 11.192", "Si -1.920 -1.111 11.978", "Si -1.916 -1.112 14.334", "Si 1.934 -10.003 15.120", "Si 1.938 -10.005 17.477", "Si 1.924 -9.998 8.078", "Si -3.851 -8.887 8.837", "Si -3.846 -8.889 11.191", "Si -1.920 -7.778 11.978", "Si -1.916 -7.780 14.334", "Si 0.009 -6.669 15.119", "Si 0.013 -6.671 17.476", "Si -1.926 -9.999 8.078", "Si -0.001 -8.887 8.838", "Si 0.004 -8.889 11.192", "Si -5.770 -7.778 11.978", "Si -5.766 -7.780 14.334", "Si -3.841 -6.669 15.120", "Si -3.836 -6.671 17.477", "H -0.001 -6.665 6.583", "H -1.926 -3.330 6.583", "H -3.851 -6.664 6.583", "H -5.775 -3.331 6.583", "H 1.924 -9.999 6.583", "H -1.926 -9.999 6.583", "Si 0.014 -2.226 18.262", "Si 0.018 -2.228 20.619", "Si -5.756 -1.117 21.405", "Si -5.752 -1.119 23.762", "Si -1.902 -10.009 24.546", "Si -1.899 -10.009 26.902", "Si 0.026 -8.902 27.692", "Si 0.028 -8.904 30.051", "Si -5.747 -7.795 30.838", "Si 0.013 -8.894 18.262", "Si 0.017 -8.895 20.619", "Si -5.756 -7.785 21.404", "Si -5.752 -7.788 23.761", "Si -3.828 -6.675 24.547", "Si -3.825 -6.677 26.904", "Si -1.897 -5.566 27.682", "Si -1.894 -5.570 30.036", "Si 0.026 -4.464 30.838", "Si -3.836 -2.226 18.262", "Si -3.832 -2.228 20.619", "Si -1.907 -1.117 21.403", "Si -1.904 -1.119 23.760", "Si 1.946 -10.011 24.547", "Si 0.024 -0.012 26.904", "Si -3.827 -8.901 27.684", "Si -3.826 -8.903 30.039", "Si -1.905 -7.792 30.820", "Si -3.836 -8.894 18.263", "Si -3.832 -8.896 20.620", "Si -1.906 -7.784 21.405", "Si -1.902 -7.785 23.763", "Si 0.024 -6.676 24.548", "Si 0.030 -6.678 26.906", "Si -5.746 -5.566 27.698", "Si -5.741 -5.568 30.060", "Si -3.808 -4.447 30.823", "Si -5.761 -5.560 18.262", "Si -5.757 -5.562 20.619", "Si -3.831 -4.451 21.404", "Si -3.826 -4.453 23.760", "Si -1.902 -3.341 24.546", "Si -1.897 -3.342 26.903", "Si 0.032 -2.237 27.689", "Si 0.040 -2.241 30.046", "Si -5.741 -1.119 30.835", "Si -1.911 -5.560 18.262", "Si -1.906 -5.561 20.619", "Si 0.019 -4.451 21.405", "Si 0.023 -4.453 23.763", "Si -5.750 -3.343 24.548", "Si -5.743 -3.345 26.905", "Si -3.820 -2.229 27.689", "Si -3.813 -2.226 30.046", "Si -1.879 -1.130 30.832", "Si -5.747 -7.801 33.198", "Si -3.832 -6.658 33.959", "Si -3.876 -6.685 36.320", "Si -1.929 -5.573 37.112", "Si 0.032 -4.480 33.201", "Si -5.733 -3.348 33.926", "Si -5.767 -3.356 36.268", "Si -3.881 -2.199 37.118", "Si -1.913 -7.796 33.173", "Si 0.011 -6.714 33.970", "Si -0.029 -6.765 36.328", "Si -5.842 -5.581 37.093", "Si -3.794 -4.444 33.178", "Si -1.871 -3.344 34.007", "Si -1.904 -3.313 36.400", "Si 0.067 -2.242 37.186", "Si -5.727 -1.111 33.194", "Si -3.777 -0.017 33.952", "Si -1.866 -9.963 36.300", "Si 0.051 -8.951 37.323", "Si -1.856 -1.127 33.189", "Si -7.648 -0.015 34.017", "Si -5.717 -9.984 36.390", "Si -3.760 -8.882 37.180", "Ti -4.159 -3.430 39.707", "Ti -1.066 -4.223 39.458", "Si -1.096 -6.954 39.566", "Si -4.497 -0.976 39.249", "Si -7.291 -0.098 39.657", "Si -5.719 -7.647 39.521", "Ti -3.465 -0.829 41.803", "Ti -0.326 -1.625 41.658", "Si -0.290 -4.184 41.868", "Si -1.484 -8.268 41.518", "Si -4.569 -7.459 41.722", "Si -5.008 -4.955 41.656", "Ti -0.820 -8.168 44.023", "Ti -5.374 -8.919 43.831", "Si -7.301 -1.509 44.089", "Si -0.804 -5.580 43.735", "Si -3.841 -4.790 43.892", "Si -4.293 -2.292 43.900", "Ti -3.280 -8.549 39.725", "Co 0.131 -9.108 39.678", "Si -2.056 -1.715 39.675", "Si -3.215 -5.882 39.237", "Si -6.246 -5.081 39.400", "Si -6.740 -2.531 39.449", "Ti -2.484 -5.836 41.832", "Ti 0.644 -6.571 41.543", "Si 0.703 -9.177 41.881", "Si -2.450 -3.237 41.534", "Si -5.517 -2.468 41.720", "Si -4.082 -9.957 41.749", "Ti -1.786 -3.168 44.034", "Ti -6.330 -3.926 43.810", "Si -6.331 -6.508 44.051", "Si -1.780 -0.575 43.743", "Si -2.863 -9.790 43.923", "Si -3.329 -7.280 43.894", "Ti -0.111 -5.489 46.227", "Ti -4.658 -6.239 45.984", "Si -4.661 -8.826 46.276", "Si -0.106 -2.903 45.951", "Si -3.115 -2.113 46.110", "Si -1.645 -9.606 46.106", "Ti -7.097 -2.809 48.414", "Ti -3.946 -3.559 48.179", "Si -3.954 -6.148 48.458", "Si -7.093 -0.219 48.141", "Si -0.477 -9.439 48.314", "Si -0.937 -6.926 48.301", "Ti -6.390 -0.123 50.606", "Ti -3.235 -0.876 50.373", "Si -3.259 -3.482 50.661", "Si -4.460 -7.541 50.326", "Si 0.235 -6.756 50.513", "Si -0.223 -4.248 50.508", "Ti -3.743 -7.435 52.745", "Ti -0.621 -8.188 52.557", "Si -2.567 -0.768 52.876", "Si -3.810 -4.863 52.584", "Si -6.752 -4.080 52.733", "Si -7.208 -1.563 52.728", "Ti -3.010 -4.772 55.021", "Ti 0.145 -5.531 54.774", "Si 0.137 -8.117 55.055", "Si -3.002 -2.185 54.740", "Si -6.012 -1.404 54.901", "Si -4.552 -8.899 54.894", "Ti -1.074 -0.487 46.234", "Ti -5.616 -1.238 45.983", "Si -5.627 -3.827 46.268", "Si 0.866 -7.895 45.940", "Si -2.151 -7.112 46.108", "Si -2.614 -4.609 46.095", "Ti -6.134 -7.806 48.413", "Ti -2.979 -8.559 48.179", "Si -4.921 -1.146 48.462", "Si -6.128 -5.220 48.138", "Si -1.445 -4.439 48.312", "Si -1.897 -1.930 48.303", "Ti -5.428 -5.126 50.605", "Ti -2.273 -5.877 50.372", "Si -2.296 -8.484 50.661", "Si -5.424 -2.540 50.329", "Si -0.728 -1.756 50.513", "Si 0.743 -9.250 50.508", "Ti -4.706 -2.435 52.746", "Ti -1.585 -3.189 52.558", "Si -1.605 -5.770 52.874", "Si -2.846 -9.863 52.581", "Si -5.788 -9.079 52.732", "Si -6.245 -6.565 52.725", "Ti -2.047 -9.773 55.021", "Ti -0.817 -0.530 54.774", "Si -0.825 -3.116 55.055", "Si -2.040 -7.186 54.740", "Si -5.050 -6.405 54.901", "Si -5.515 -3.898 54.894"]}, "notes_on_the_results": {"warnings": ["At the interface r²SCAN puts Co 0.63 eV lower as an interstitial, so the main values aren't those of its lowest site.", "In r²SCAN a site in the first atomic layer of C49-TiSi₂ is only 0.07 eV over the interface's lowest and gives a shift of +0.00 eV, so the shift hangs on which is taken.", "Inside C49-TiSi₂, r²SCAN puts Co 1.40 eV lower as an interstitial, so the main value from there isn't counted from its lowest site."]}, "run_times": ["r²SCAN relaxation in our DFT code, 32 runs (222 to 223 atoms): 173 to 1,585 s each on 16 vCPUs (AMD EPYC).", "search of the dopant's sites with the learned potential PET-MAD (222 atoms): 959 s on 16 vCPUs (AMD EPYC).", "run in our DFT code that needed a larger machine, 10 runs (222 to 223 atoms): 543 to 2,068 s each on 16 vCPUs (AMD EPYC).", "r²SCAN relaxation in our DFT code, 12 runs (222 to 444 atoms): 441 to 1,032 s each on 32 vCPUs (AMD EPYC).", "r²SCAN relaxation in our DFT code (222 atoms): 7,717 s on 32 vCPUs (AMD EPYC).", "r²SCAN single point in our DFT code, 25 runs (2 to 223 atoms): 3 to 894 s each on 16 vCPUs (AMD EPYC, Intel Xeon).", "HSE06 single point in our DFT code, 5 runs (222 to 223 atoms): 654 to 805 s each on 60 vCPUs (Intel Xeon).", "HSE06 single point in our DFT code, 5 runs (222 to 223 atoms): 317 to 398 s each on 32 vCPUs (AMD EPYC).", "HSE06 single point in our DFT code (2 atoms): 7 s on 16 vCPUs (AMD EPYC).", "HSE06 single point in our DFT code (6 atoms): 57 s on 16 vCPUs (AMD EPYC).", "r²SCAN single point in our DFT code, 3 runs (444 atoms): 325 to 746 s each on 32 vCPUs (AMD EPYC).", "r²SCAN band edges of a bulk crystal in our DFT code, 2 runs (2 atoms): 5 s each on 16 vCPUs (AMD EPYC).", "HSE06 band edges of a bulk crystal in our DFT code (2 atoms): 7 s on 16 vCPUs (AMD EPYC)."]}